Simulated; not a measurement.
{"formula": "Ag2NiInF8", "space_group": "P2/m", "property": "lattice thermal conductivity", "of": {"temperature_K": 300}, "method": {"name": "the phonons' Boltzmann equation with three-phonon, four-phonon and isotope scattering but none by electrons or spins, and wave-like tunnelling between branches, on forces from r²SCAN+U", "program": "The DFT code, phono3py 4.13 and FourPhonon 1.3, with our own scripts for the force constants", "known_error": "In our tests near 300 K, some in PBEsol, crystals that were too anharmonic for this method or had imaginary modes came out at 0.3 to 4 times the measured value."}, "notes": ["The crystal is taken as perfectly ordered, and any mixing of its elements on one kind of site, as in a solid solution, would usually lower the conductivity, and greatly if their masses differ widely.", "An element's sites are numbered in the order in which the structure lists them.", "The supercells' electrons are smeared by 0.2 eV, which weakens any anomaly that comes from the Fermi surface.", "Wavevectors q are in the reciprocal axes of the conventional cell.", "The remaining notes are on the crystal's structure and ground state.", "r²SCAN+U can choose the wrong magnetic order, or give one to a crystal that really has none."], "caution": "Some of these results are doubtful; see the notes after them.", "values": {"conductivity_W_per_m_K": null}, "structure": {"cell": {"a": 5.146, "b": 6.497, "c": 5.175, "beta": 93.87}, "sites": [["Ag", "2i", 0, 0.2341, 0], ["Ni", "1g", 0.5, 0, 0.5], ["In", "1h", 0.5, 0.5, 0.5], ["F", "2m", 0.2554, 0, 0.1965], ["F", "2n", 0.2282, 0.5, 0.1782], ["F", "4o", 0.3074, 0.246, 0.6474]], "relaxed_in": "r²SCAN+U (U = 2.4 eV on Ni)", "starting_structure": "a calculated one from the Alexandria database"}, "ground_state": {"method": "r²SCAN+U", "program": "dft", "energy_above_hull_meV_per_atom": 46, "magnetic_order": "ferrimagnetic", "kind_of_order_is_decided_in_this_method": false}, "notes_on_the_results": {"notes": ["The conductivity isn't settled, since at 300 K the calculated widths of its phonons are on average 8.1% of their frequencies, and we trust this perturbation theory only up to 8%. The fitted force constants give no imaginary phonon.", "The solution itself came to 1.56 W/(m K), as a mean over directions. That and the figures below may be far off, and count as no values. In our tests, crystals that were too anharmonic mostly came out at 0.4 to 0.9 times their measured conductivities, but CuI at 4 times. The force constants were fitted to the forces in 118 randomly displaced supercells, without the long-range forces of Born charges, which need a gap.", "By direction, the solution came to 1.12 W/(m K) along a, 2.24 along b and 1.26 along c, and its principal values are 0.89, 1.54 and 2.24. The lowest lies 37° from a.", "The forces are those of the ferrimagnetic state that was calculated, at 0 K. Heat that the spins carry is left out, and so is their scattering of phonons. That scattering would lower the lattice's part, above all where the spins are disordered. In r²SCAN+U the crystal has no gap, or one of under 0.1 eV. Heat that electrons carry, which is most of a good metal's, is left out, and so is their scattering of phonons. In our test, InAs, InSb and black phosphorus, whose calculated gaps are under 0.1 eV, came within 13% of their measured conductivities. Cu, TiC and θ-TaN came within 15% of the lattice's part in published calculations that have that scattering, but W was 4 times as high. Al was about 2 to 3.5 times as high as published even without it. TiN, HfN, TaC and NbC, which were checked for their high values, were 4 to 9 times as high as published lattice parts.", "The heat capacity is 2.55 MJ/(m³ K). In displacements as large as classical thermal motion's, the cubic forces are 25% of the harmonic ones. The strongest bonds set that figure, which says little of a loosely held atom. Over all the modes, most of which carry little heat, the phonons' widths are on average 8.1% of their frequencies. Four-phonon collisions make 21% of the scattering of those that carry the heat.", "Half of the heat is carried by phonons below 52 cm⁻¹, and nine tenths below 228, in a spectrum that reaches 481. Half is carried by free paths of over 2.3 nm, in modes that hold 4.8% of the heat capacity. Half is carried by phonons that are faster than 1.9 km/s, and half by those that live longer than 1.3 ps. These medians follow whichever modes still carry the heat, so more scattering can raise them. Those figures are of the mean over directions. In the worst one, half of the heat is carried by modes that hold 0.47% of the heat capacity, and the carriers' velocities have a median component that way of 2.0 km/s, and their lifetimes a median of 2.8 ps. In the best, those are 5.0%, 1.7 km/s and 0.69 ps.", "By frequency, in steps of 50 cm⁻¹ from zero, the shares of the heat are 48, 19, 14, 6, 4 and 4%, with 4% above 300. By branch, counted from the lowest at each wavevector, the first 6 carry 29, 18, 6, 3, 2 and 3%, and the other 30 together 39%.", "These are the 8 modes with the largest shares of the heat on this mesh of 567 wavevectors, each with its number of equivalent wavevectors, its frequency, speed and lifetime, and their joint share: branch 1 at q = (1/9, 1/7, 0), ×4, 18 cm⁻¹, 2.7 km/s, 9.7 ps, 1.9%; branch 1 at q = (0, 0, 1/9), ×2, 13 cm⁻¹, 2.1 km/s, 26 ps, 1.6%; branch 2 at q = (1/9, 0, 0), ×2, 18 cm⁻¹, 3.5 km/s, 9.1 ps, 1.6%; branch 1 at q = (1/9, 0, 0), ×2, 11 cm⁻¹, 2.0 km/s, 26 ps, 1.5%; branch 2 at q = (0, 1/7, 0), ×2, 16 cm⁻¹, 2.2 km/s, 16 ps, 1.2%; branch 1 at q = (1/9, 1/7, −1/9), ×4, 18 cm⁻¹, 2.1 km/s, 11 ps, 1.1%; branch 2 at q = (1/9, 1/7, −1/9), ×4, 31 cm⁻¹, 2.6 km/s, 4.9 ps, 0.8%; branch 2 at q = (0, 1/7, 1/9), ×4, 21 cm⁻¹, 2.1 km/s, 6.9 ps, 0.8%. The modes nearest Γ also stand for the longer waves that the mesh misses, so their shares, and those of the lowest frequencies, depend on the mesh. The four-phonon rates are sampled at random, so the lifetime and share of a mode that is scattered mostly that way can be far off.", "It would be 21% higher without four-phonon scattering, the same with one isotope of each element, and 2% lower by relaxation times, which treat every collision as resisting the flow. Tunnelling between modes gives 31% of it, or 0.48 W/(m K), which is left out of the shares of the heat above. Our own correction for the longest sound waves, which phono3py's mesh samples poorly, gives 5% of the conductivity. In grains of 100 nm, whose walls scatter every phonon, it is 1.48 W/(m K), or 95% as much. That includes 0.48 W/(m K) of tunnelling, which was calculated again with the walls' scattering added to the modes' widths. Of the heat in those grains, tunnelling aside, half is carried below 61 cm⁻¹ and nine tenths below 236, and the lowest three branches carry 50%. With tunnelling, the conductivity within such a grain is 1.05 W/(m K) along a, 2.17 along b and 1.18 along c. Tunnelling isn't calculated again for the mean values without four-phonon scattering and with one isotope of each element, but is held at 0.48 W/(m K).", "By the fitted force constants, the lowest optical mode at Γ is 55 cm⁻¹, with 100% of its kinetic energy on F (39% on F3 and 32% on F1); and the lowest mode of the waves that double the cell, at q = (1/2, 0, 1/2), is 22 cm⁻¹, with 42% of its kinetic energy on Ag, 24% on F, 23% on In and 11% on Ni. Under 40 cm⁻¹ the fit can be off by tens of cm⁻¹, and can hide a weak instability. A mode can be low because its atoms are heavy, so these shares needn't show which atom is held most loosely.", "At 300 K its phonons are strongly damped. Heat then also shifts their frequencies, which is left out, and can change the value by a third or more.", "A separate calculation of its harmonic spectrum, by frozen waves, found no imaginary mode at its own wavevectors.", "The remaining notes are on the crystal's structure and ground state.", "The magnetic order is undecided, since the lowest states are too close to rank with confidence.", "The ground state's Fermi level lies about 0.2 eV below a gap of about 2.1 eV, with 1 hole between them for every 12 atoms.", "The crystal comes out as a metal with its U, which suits insulators: a U favours moments, and an order of charges or orbitals that would open a gap can be missed."]}, "run_times": {"this_property": ["Drawing of randomly displaced supercells: 2 s on 4 vCPUs (Intel Xeon).", "r²SCAN+U single point, 122 runs (spin-polarised): from 34 s (48 atoms, 30 k-points) to 3.1 min (60 atoms, 60 k-points) on 16 vCPUs, summing to 2.3 h.", "phono3py and FourPhonon, phonon Boltzmann transport with three-phonon scattering and randomly sampled four-phonon processes, after a fit of force constants to given forces (12 atoms, 567 three-phonon q-points): 4.3 min on 16 vCPUs (AMD EPYC).", "Together these used 37 vCPU-hours."]}}